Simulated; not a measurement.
{"formula": "Sc2ZrIn", "space_group": "I-4m2", "property": "relaxed structure and formation energy", "method": {"name": "r²SCAN", "program": "dft", "known_error": "On alloys and other crystals with few anions or none in our tests, it missed measured formation enthalpies by 0.05 eV per atom and volumes by 1.5% on average. Its competing phases and elements may have used any of our builds. Put on one zero, their energies agreed within 0.13 meV per atom in nine of ten, but about one magnetic run in fifty ended in another state."}, "notes": ["A learned potential took the relaxation's first steps, and DFT finished it. No distortion of lower symmetry was looked for, except any that an order of spins or orbitals brings, so the crystal may be unstable against one.", "The hull is built from a list of measured and predicted phases of these elements, in the same method. Most of those were relaxed by a learned potential and then loosely by DFT, which in a few left the potential's cell as it was.", "In our tests the cohesive energies of 22 transition metals missed by 0.4 eV per atom on average, and a compound carries its elements' errors in proportion.", "The states at the Fermi level are averaged over about 0.1 eV.", "A label such as Sc1 counts that element's sites, in the structure's order.", "The formation energy is relative to hcp Sc (ferromagnetic in r²SCAN, unlike the real metal; the moments lower that metal by about 40 meV per Sc atom), ω-Zr (lower in r²SCAN than its usual form) and tetragonal In.", "Our list of phases has no other structure of this formula, so none was compared.", "r²SCAN can give a metal moments that are too large, or that the real one lacks, and can choose the wrong order."], "caution": "Some of these results are doubtful; see the notes after them.", "values": {"formation_energy_eV_per_atom": -0.305, "energy_above_hull_meV_per_atom": 54, "cohesive_energy_eV_per_atom": 4.34, "band_gap_eV": 0.0, "states_at_fermi_level_per_eV_per_atom": 0.34, "unenhanced_sommerfeld_coefficient_mJ_per_K2_per_mol_of_atoms": 0.8, "density_g_per_cm3": 5.36, "volume_Å3_per_atom": 22.92, "magnetic_order": "antiferromagnetic", "kind_of_order_is_decided_in_this_method": true, "net_moment_μB_per_formula_unit": 0.0, "dimensions_of_bonding": 3, "is_polar": false, "nearest_neighbours_Å": {"Sc–In": 3.09, "Sc–Zr": 3.09}, "neighbours": {"Sc1": "4 Zr at 3.09 Å, 4 Sc at 3.25 Å and 4 In at 3.25 Å [cuboctahedron]", "Sc2": "4 In at 3.09 Å, 4 Sc at 3.25 Å and 4 Zr at 3.25 Å [cuboctahedron]", "Zr": "8 Sc (4 at 3.09 and 4 at 3.25 Å) and 4 In at 3.25 Å [cuboctahedron]", "In": "8 Sc (4 at 3.09 and 4 at 3.25 Å) and 4 Zr at 3.25 Å [cuboctahedron]"}, "lowest_mixture_of_other_formulas": [{"formula": "Sc2In", "space_group": "P6_3/mmc", "share_of_atoms": 0.711, "formation_energy_eV_per_atom": -0.477, "structure_is_from": "the Materials Project"}, {"formula": "ScZr8", "space_group": "P6/mmm", "share_of_atoms": 0.237, "formation_energy_eV_per_atom": -0.02, "structure_is_by_analogy": true}, {"formula": "Zr3In", "space_group": "Pm-3m", "share_of_atoms": 0.053, "formation_energy_eV_per_atom": -0.298, "structure_is_from": "the Materials Project"}], "energy_above_that_mixture_meV_per_atom": 54}, "structure": {"cell": {"a": 4.363, "c": 9.629}, "sites": [["Sc", "2a", 0, 0, 0], ["Sc", "2c", 0, 0.5, 0.25], ["Zr", "2b", 0, 0, 0.5], ["In", "2d", 0, 0.5, 0.75]], "relaxed_in": "r²SCAN", "before_relaxation": {"source": "a calculated one from the Alexandria database", "space_group": "I-4m2", "cell": {"a": 4.391, "c": 9.428}, "sites": [["Sc", "2a", 0, 0, 0], ["Sc", "2c", 0, 0.5, 0.25], ["Zr", "2b", 0, 0, 0.5], ["In", "2d", 0, 0.5, 0.75]]}}, "notes_on_the_results": {"notes": ["In its magnetic order, a distortion strains the crystal by up to 0.4% and shifts atoms by up to 0.01 Å, which is averaged out in the structure that is given."]}, "run_times": {"relaxation_and_ground_state": ["The learned potential PET-MAD, first guess at the structure, which DFT may not use (4 atoms): 12 s on 4 vCPUs (AMD EPYC).", "r²SCAN single point, 8 runs: from 9 s (4 atoms, 512 k-points, light settings) to 69 s (8 atoms, 256 k-points, spin-polarised, light settings) on 4 vCPUs (Intel Xeon), summing to 4.6 min.", "r²SCAN single point, 6 runs (spin-polarised): from 15 s (8 atoms, 256 k-points, light settings) to 45 s (8 atoms, 1,152 k-points) on 16 vCPUs (Intel Xeon), summing to 2.5 min.", "r²SCAN relaxation (4 atoms, 400 k-points, spin-polarised, 4 steps): 22 s on 4 vCPUs (Intel Xeon).", "r²SCAN relaxation, 2 runs (spin-polarised, 4 steps): 21 s (8 atoms, 240 k-points) and 40 s (4 atoms, 2,304 k-points) on 16 vCPUs (Intel Xeon).", "r²SCAN single point with band energies (8 atoms, 1,152 k-points, bands at 314 k-points, spin-polarised): 2.0 min on 16 vCPUs (Intel Xeon).", "Together these used 1.8 vCPU-hours."]}}